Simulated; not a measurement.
{"formula": "BaV2O6·H2O", "space_group": "P2_12_12_1", "property": "relaxed structure and ground state", "method": {"name": "rVV10", "program": "VASP 6.6.1", "in_general": "The crystal is relaxed with density functional theory in VASP, a plane-wave PAW code, using rVV10, a nonlocal van der Waals functional, with spin. DFT starts from a learned potential's guess (PET-MAD or PET-OMat) where that lies near the starting structure, and from the starting structure too where the guess goes far. A few collinear magnetic orders are tried wherever a moment survives, and the relaxation keeps the starting symmetry unless such an order lowers it. All this is at 0 K, for perfectly ordered crystals, without zero-point energy, spin–orbit coupling or a Hubbard U. VASP gives the energies, forces and stresses, and our own optimiser moves the atoms and the cell, with the stress corrected for the finite cutoff."}, "structure": {"cell": {"a": 7.41, "b": 9.049, "c": 9.791}, "sites": [["Ba", "4a", 0.2351, 0.102, 0.4728], ["V", "4a", 0.0309, 0.7704, 0.6772], ["V", "4a", 0.2198, 0.4953, 0.4912], ["O", "4a", 0.0063, 0.2356, 0.658], ["O", "4a", 0.0509, 0.5939, 0.5904], ["O", "4a", 0.1005, 0.3782, 0.3932], ["O", "4a", 0.0998, 0.857, 0.3392], ["O", "4a", 0.1423, 0.6047, 0.0875], ["O", "4a", 0.1596, 0.3746, 0.8868], ["O", "4a", 0.2168, 0.8737, 0.6703], ["H", "4a", 0.0126, 0.8686, 0.2633], ["H", "4a", 0.1512, 0.758, 0.3287]], "relaxed_in": "rVV10", "starting_structure": "one from the Crystallography Open Database (Avtamonova et al., Izvestiya Akademii Nauk SSSR, Neorganicheskie Materialy, 1988), to which we added H by geometry", "before_relaxation": {"space_group": "P2_12_12_1", "cell": {"a": 7.412, "b": 9.011, "c": 9.741}, "sites": [["Ba", "4a", 0.2448, 0.0999, 0.4794], ["V", "4a", 0.0343, 0.7667, 0.6771], ["V", "4a", 0.2296, 0.4954, 0.4953], ["O", "4a", 0.0089, 0.2387, 0.6584], ["O", "4a", 0.054, 0.5894, 0.5916], ["O", "4a", 0.118, 0.3785, 0.396], ["O", "4a", 0.125, 0.861, 0.321], ["O", "4a", 0.1341, 0.6052, 0.0925], ["O", "4a", 0.144, 0.3736, 0.8959], ["O", "4a", 0.2213, 0.8639, 0.6709], ["H", "4a", 0.0615, 0.8351, 0.2348], ["H", "4a", 0.1735, 0.7696, 0.3637]]}}, "values": {"volume_Å3_per_atom": 13.68, "density_g_per_cm3": 3.57, "formation_energy_eV_per_atom": -2.371, "band_gap_eV": 2.95, "least_direct_gap_eV": 2.98, "magnetic_order": "none"}, "notes_on_the_results": {"notes": ["Relaxed BaV₂O₆·H₂O: space group P2_12_12_1, 48 atoms in the primitive cell, 13.68 Å³ per atom, 3.57 g/cm³", "Neighbours: Ba has 10 O at 2.76 to 3.02 Å. V1 and V2 have 4 O at 1.66 to 1.82 Å [VO₄ tetrahedron, angles 105 to 114°]. O1, O3, O5 and O7 have 1 V at 1.66 to 1.68 Å and 2 Ba at 2.76 to 3.02 Å. O2 has 2 V at 1.82 Å (138° apart) and 1 Ba at 3.00 Å. O4 has 2 H at 0.98 and 0.99 Å (106° apart) and 1 Ba at 2.76 Å. O6 has 2 V at 1.80 and 1.81 Å (158° apart). H1 has 1 O at 0.99 Å, and faces 1 O at 1.75 Å (O–H···O 167°). H2 has 1 O at 0.98 Å, and faces 1 O at 1.93 Å (O–H···O 145°). The shortest V–V distance is 3.39 Å and Ba–V 3.56 Å.", "DFT ends in this structure both from the starting structure and from a learned potential's guess.", "Formation energy: −2.371 eV per atom, from bcc Ba (space group Im-3m), bcc V (space group Im-3m), O₂ molecules and H₂ molecules.", "Magnetism: no moments survive from a start with parallel spins.", "Band gap (rVV10): 2.95 eV, indirect, from Γ to the zone-boundary point k = (0.5, 0.5, 0). The least direct gap is 2.98 eV, at Γ. Here k is in the reciprocal axes of the conventional cell."]}, "run_times": {"this_calculation": ["The learned potential PET-OMat, first guess at the structure, which DFT may not use (48 atoms): 13 s on 4 vCPUs (Intel Xeon).", "VASP, rVV10 single point, 3 runs (48 atoms): from 7.0 min (8 k-points, spin-polarised, light settings) to 11 min (36 k-points) on 32 vCPUs (AMD EPYC), summing to 26 min.", "The learned potential PET-OMat, finite-difference Hessian to precondition DFT's relaxation, 2 runs (48 atoms): 16 to 22 s each on 4 vCPUs.", "VASP, rVV10 relaxation, 2 runs (48 atoms, 8 k-points): 37 min (16 steps) and 41 min (11 steps) on 32 vCPUs (AMD EPYC).", "VASP, rVV10 single point with band energies (48 atoms, 3×3×3 k-mesh, bands at 51 k-points): 28 min on 32 vCPUs (AMD EPYC).", "Together these used 70 vCPU-hours."]}}